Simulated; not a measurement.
{"formula": "Ba4Si3Br2", "space_group": "P2_1/c", "property": "surface energy and band edges", "of": {"face": "(1 0 0)", "termination": "Br, with Br at 1.84 Å and Ba at 2.09 Å beneath it as cut"}, "method": {"name": "r²SCAN+rVV10 on a slab, with HSE06 for the band edges that are marked so", "program": "dft", "known_error": "In our tests on ten faces, ionisation energies were on average 0.4 eV off in HSE06 and 0.8 in r²SCAN, and up to 1.1 and 1.7 too low (MgO), and seven faces' affinities 0.3 and 0.4 eV off on average, and up to 0.9 and 1.2; the surface energy is untested."}, "notes": ["The cut breaks 15.4 Ba–Br (3.29 to 3.73 Å) bonds per nm², for the two new faces together.", "The slab is bare and stoichiometric. A learned potential (PET-OMat) chose its cut and starting positions, from which r²SCAN+rVV10 relaxed it, with its middle held. A reconstruction may have been missed."], "caution": "The crystal's structure or ground state is in some doubt; see the notes after the results.", "structure": {"cell": {"a": 15.03, "b": 8.83, "c": 8.817, "beta": 101.93}, "sites": [["Ba", "4e", 0.044, 0.2114, 0.0215], ["Ba", "4e", 0.1478, 0.558, 0.8734], ["Ba", "4e", 0.332, 0.6634, 0.2654], ["Ba", "4e", 0.3504, 0.1768, 0.1195], ["Si", "4e", 0.0884, 0.5631, 0.2409], ["Si", "4e", 0.1868, 0.5678, 0.4933], ["Si", "4e", 0.1999, 0.1321, 0.8042], ["Br", "4e", 0.3676, 0.9939, 0.4488], ["Br", "4e", 0.4925, 0.6394, 0.6335]], "relaxed_in": "r²SCAN+rVV10", "starting_structure": "a measured one from the Crystallography Open Database", "slab": {"atoms": 72, "thickness_A": 29.4, "surface_cell": {"a": 8.82, "b": 8.83, "gamma": 90.0}}}, "values": {"surface_energy_J_per_m2": 0.34, "ionisation_energy_eV": 3.84, "electron_affinity_eV": 3.4, "ionisation_energy_hse06_eV": 3.96, "electron_affinity_hse06_eV": 3.26, "gap_at_face_eV": 0.44, "tensile_surface_stress_averaged_over_directions_N_per_m": 0.1, "outer_atoms_move_out_from_slab_middle_A": {"Br": -0.28}}, "ground_state": {"method": "r²SCAN+rVV10", "program": "dft", "energy_above_hull_meV_per_atom": 0, "magnetic_order": "none"}, "notes_on_the_results": {"notes": ["Another cut of this face gives 0.3 J/m².", "The remaining notes are on the crystal's structure and ground state.", "In r²SCAN+rVV10, a gap as narrow as this crystal's is often half the real one, or less."]}, "run_times": {"this_property": ["The learned potential PET-OMat, first guess at the structure, which DFT may not use (36 atoms): 14 s on 4 vCPUs (AMD EPYC).", "The learned potential PET-OMat, screening and relaxations of candidate slabs, 4 runs: from 56 s (at most 128 atoms, 1 face) to 7.2 min (at most 128 atoms, 13 faces) on 16 vCPUs, summing to 14 min.", "r²SCAN+rVV10 relaxation in a fixed cell, 8 runs (cell with vacuum): from 40 s (36 atoms, 9 k-points, 6 steps) to 2.6 min (108 atoms, 6 k-points, 4 steps) on 16 vCPUs, summing to 11 min.", "r²SCAN+rVV10 single point, 15 runs: from 13 s (36 atoms, 4 k-points, cell with vacuum) to 2.9 min (108 atoms, 8 k-points, cell with vacuum) on 16 vCPUs, summing to 16 min.", "r²SCAN+rVV10 single point with band energies, 6 runs: from 10 s (36 atoms, 24 k-points, bands at 1 k-point) to 8.8 min (108 atoms, 8 k-points, bands at 17 k-points, cell with vacuum) on 16 vCPUs, summing to 18 min.", "HSE06 single point with band energies (36 atoms, 4 k-points, bands at 5 k-points): 53 s on 32 vCPUs (Intel Xeon).", "HSE06 single point, 4 runs (4 k-points, cell with vacuum): from 61 s (36 atoms) to 8.3 min (72 atoms) on 16 vCPUs (Intel Xeon), summing to 19 min.", "Together these used 21 vCPU-hours.", "These runs were for 4 cuts of its faces together."]}}